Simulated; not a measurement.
{"formula": "KAc2UO6", "space_group": "Pnnm", "property": "orbital make-up of the electronic states", "method": {"name": "r²SCAN+U (U = 1 eV on uranium), with Löwdin's projections of the states", "program": "dft", "known_error": "We haven't tested it with a U on an f shell, and without a U another choice of orbitals often changes a share by 10 to 60% of itself, and typically moves a centre by 0.1 eV, or by 0.3 for an early metal's d and 0.7 for a metal's p."}, "notes": ["The DFT code projects the states on free atoms' orbitals, made orthogonal by Löwdin's method, and our own script averages over energy, so counts and shares are approximate.", "A shell's centre is the mean energy of the middle 80% of its filled states, over all its element's atoms, and its marks are the means around their 10% and 90% points. Its count includes its share of the bonds, so a formally empty shell has one too.", "What a shell has below the lowest energy that is counted, as in the 2s bands of N, O and F, is left out, so its count can be short.", "Energies are from the valence-band top, and states are counted down to −12 eV, or −17 for K 3p. A shell may have gaps between its marks, so its centre is a mean and needn't be a level. Weight in a distant band can pull a mark far out, and the centre too.", "The U lowers the filled states of the shell that it acts on and raises the empty ones, so these figures depend on its size.", "In reality the 5f states of U are much changed by spin–orbit coupling and by correlation, which are left out, so their figures are only a rough guide.", "The shares of the highest filled and the lowest empty state are means over any states that are degenerate with them. Those within 0.3 eV can differ, since a flatter band nearby can outweigh that state.", "The rest of the states lies in shells that aren't named, such as most elements' outer s, or in no orbital, as between the atoms. At the lowest empty state it is so large that the named shells are a poor description. Most metals' empty p shells aren't projected on, so their neighbours' counts and shares take in part of that weight.", "The d shells of Ac and U are wide enough to take in part of the neighbours' states, so their weight in the filled states can be too high.", "The f shell of Ac is empty in the free atom, so its count is mixed in from other states, and its weight in the filled states depends much on the projection.", "r²SCAN puts the empty f levels of Ac too low, so their share of the lowest empty states can be too high.", "The remaining notes are on the crystal's structure and ground state.", "The ground state's moments on uranium are the spins alone, without the orbital moments that spin–orbit coupling brings. The real moments on uranium, and their order, may be quite different, or they may vanish.", "In our tests on UO₂, CeO₂ and CeF₃, the gap in r²SCAN+U was about 1 to 3 eV too narrow (against the measured gaps in Chen and Kaltsoyannis, J. Phys. Chem. C 126, 11426, 2022; Lukens et al., Chemical Science, 2023; and Itoh et al., Journal of Luminescence, 2009).", "With spin–orbit coupling a gap in r²SCAN+U is usually too narrow, so it needn't be nearer the real one than the gap without.", "r²SCAN+U can choose the wrong magnetic order, or give one to a crystal that really has none."], "caution": "The crystal's structure or ground state is in some doubt; see the notes after the results.", "values": {"filled_shells": {"K 3p": {"electrons_per_atom": 5.9, "centre_eV": -13.78, "lower_mark_eV": -14.0, "upper_mark_eV": -13.4}, "Ac 6d": {"electrons_per_atom": 1.1, "centre_eV": -3.21, "lower_mark_eV": -4.2, "upper_mark_eV": -2.0}, "Ac 5f": {"electrons_per_atom": 0.4, "centre_eV": -2.62, "lower_mark_eV": -3.8, "upper_mark_eV": -1.7}, "U 6d": {"electrons_per_atom": 1.6, "centre_eV": -3.8, "lower_mark_eV": -4.3, "upper_mark_eV": -3.0}, "U 5f": {"electrons_per_atom": 2.5, "centre_eV": -1.55, "lower_mark_eV": -3.2, "upper_mark_eV": 0.0}, "O 2p": {"electrons_per_atom": 4.7, "centre_eV": -2.81, "lower_mark_eV": -4.0, "upper_mark_eV": -1.7}}, "shares_within_0.3_eV_of_the_valence_band_top_percent": {"U 5f": 98, "O 2p": 1}, "shares_within_0.3_eV_of_the_conduction_band_bottom_percent": {"U 5f": 57, "Ac 6d": 8, "O 2p": 7, "Ac 5f": 3, "U 6d": 1, "the rest": 24}, "shares_of_the_highest_filled_state_percent": {"U 5f": 98, "O 2p": 1}, "shares_of_the_lowest_empty_state_percent": {"U 6d": 5, "Ac 6d": 5, "Ac 5f": 4, "O 2p": 2, "the rest": 83}, "other_spins_edge_below_the_valence_band_top_eV": 1.3, "other_spins_edge_above_the_conduction_band_bottom_eV": 0.03, "top_and_bottom_have_opposite_spins": false}, "structure": {"cell": {"a": 6.152, "b": 6.388, "c": 9.633}, "sites": [["K", "2a", 0, 0, 0], ["Ac", "4f", 0, 0.5, 0.216], ["U", "2b", 0, 0, 0.5], ["O", "4g", 0.1972, 0.3452, 0], ["O", "8h", 0.1553, 0.1964, 0.3409]], "relaxed_in": "r²SCAN+U (U = 1 eV on uranium)", "starting_structure": "a calculated one from the Alexandria database"}, "ground_state": {"method": "r²SCAN+U", "program": "dft", "energy_above_hull_meV_per_atom": 54, "magnetic_order": "ferromagnetic", "kind_of_order_is_decided_in_this_method": false}, "notes_on_the_results": {"notes": ["The highest energy at which K 3p holds most of the states is −13.79 eV, with no empty range between that and the next filled states.", "The remaining notes are on the crystal's structure and ground state.", "The magnetic order is undecided, since the lowest states are too close to rank with confidence.", "The electrons with a U may settle in several states, and this is the lowest that a search found in this cell."]}, "run_times": {"this_property": ["r²SCAN+U single point with density of states (20 atoms, 48 k-points, 486-point k-mesh for the density of states, spin-polarised): 2.6 min on 16 vCPUs (Intel Xeon)."]}}